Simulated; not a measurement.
{"formula": "C7H7AsO4", "space_group": "P2_1/c", "property": "relaxed structure and formation energy", "method": {"name": "r²SCAN+rVV10", "program": "dft", "known_error": "On molecular and organic crystals with hydrogen in our tests, none with a Hubbard U, it put 14 formation energies 0.1 eV per atom below their measured enthalpies, and made volumes 5% too small, on average. Its competing phases and elements may have used any of our builds. Put on one zero, their energies agreed within 0.13 meV per atom in nine of ten, but about one magnetic run in fifty ended in another state."}, "notes": ["The hull is built from a list of measured and predicted phases of these elements, in the same method. Most of those were relaxed by a learned potential and then loosely by DFT, which in a few left the potential's cell as it was.", "The formation energy leaves out zero-point energy, which matters with so much hydrogen.", "The cohesive energy is relative to free atoms, and not to free molecules.", "An organic compound can lie far above the hull and still keep, since its bonds change only over high barriers.", "The groups are judged by their atoms' distances, and leave out bonds to metals.", "A label such as C1 counts that element's sites, in the structure's order.", "Our list of phases has no other structure of this formula, so none was compared.", "In a crystal of molecules, the gap in r²SCAN+rVV10 was typically 35 to 45% narrower than by G₀W₀ in our tests."], "values": {"formation_energy_eV_per_atom": -0.475, "energy_above_hull_meV_per_atom": 171, "cohesive_energy_eV_per_atom": 4.94, "band_gap_eV": 3.23, "gap_is_direct": false, "least_direct_gap_eV": 3.49, "density_g_per_cm3": 2.04, "volume_Å3_per_atom": 9.86, "magnetic_order": "none", "covalent_groups_of_non_metals_per_formula_unit": {"C7H5AsO3": 1, "H2O": 1}, "dimensions_of_bonding": 0, "is_polar": false, "nearest_neighbours_Å": {"H–O": 0.98, "C–H": 1.08, "C–O": 1.23, "C–C": 1.39, "As–O": 1.79}, "neighbours": {"C1, C2, C4 and C6": "1 H at 1.08 Å and 2 C at 1.39 Å (C–C–C 119 to 121°)", "C3": "2 C at 1.39 and 1.40 Å (120° apart) and 1 As at 1.95 Å", "C5": "2 O at 1.23 and 1.31 Å (122° apart) and 1 C at 1.47 Å", "C7": "3 C (1 at 1.39, 1 at 1.40 and 1 at 1.47 Å)", "H1 and H6": "1 O at 0.99 to 1.00 Å, facing 1 O at 1.62 to 1.70 Å (O–H···O 174 to 178°)", "H2, H3, H4 and H7": "1 C at 1.08 Å", "H5": "1 O at 0.98 Å, facing 1 O at 1.89 Å (O–H···O 153°)", "As": "2 O at 1.79 and 2.00 Å and 1 C at 1.95 Å", "O1": "1 H at 1.00 Å and 1 As at 1.79 Å", "O2": "1 C at 1.23 Å", "O3": "2 H at 0.98 and 0.99 Å (102° apart)", "O4": "1 C at 1.31 Å and 1 As at 2.00 Å (C–O–As 115°)"}, "lowest_mixture_of_other_formulas": [{"formula": "H2O", "space_group": "R-3", "share_of_atoms": 0.553, "formation_energy_eV_per_atom": -1.067, "structure_is_from": "the Materials Project"}, {"formula": "C", "share_of_atoms": 0.368}, {"formula": "As2O3", "space_group": "P2_1/c", "share_of_atoms": 0.044, "formation_energy_eV_per_atom": -1.299, "structure_is_from": "the Materials Project"}, {"formula": "As", "share_of_atoms": 0.035}], "energy_above_that_mixture_meV_per_atom": 171}, "structure": {"cell": {"a": 4.973, "b": 15.369, "c": 10.689, "beta": 113.45}, "sites": [["C", "4e", 0.0272, 0.002, 0.3415], ["C", "4e", 0.1034, 0.0797, 0.6725], ["C", "4e", 0.1374, 0.5705, 0.2358], ["C", "4e", 0.3921, 0.0934, 0.7634], ["C", "4e", 0.414, 0.1334, 0.0974], ["C", "4e", 0.4433, 0.5251, 0.6583], ["C", "4e", 0.4268, 0.5566, 0.3268], ["H", "4e", 0.0159, 0.7185, 0.5606], ["H", "4e", -0.0214, 0.1331, 0.6101], ["H", "4e", 0.2516, 0.0116, 0.4127], ["H", "4e", 0.218, 0.5344, 0.5876], ["H", "4e", 0.4354, 0.1949, 0.5152], ["H", "4e", 0.4118, 0.6809, 0.0821], ["H", "4e", 0.4886, 0.1577, 0.7731], ["As", "4e", 0.0179, 0.6913, 0.2371], ["O", "4e", 0.1215, 0.7268, 0.1034], ["O", "4e", 0.1564, 0.1313, 0.0146], ["O", "4e", 0.4287, 0.1571, 0.4407], ["O", "4e", 0.4318, 0.7056, 0.3729]], "relaxed_in": "r²SCAN+rVV10", "before_relaxation": {"source": "a measured one from the Crystallography Open Database", "space_group": "P2_1/c", "cell": {"a": 5.184, "b": 15.569, "c": 11.015, "beta": 114.37}, "sites": [["C", "4e", 0.0018, 0.0015, 0.3335], ["C", "4e", 0.1265, 0.078, 0.6832], ["C", "4e", 0.1618, 0.5699, 0.2407], ["C", "4e", 0.4057, 0.0909, 0.7711], ["C", "4e", 0.408, 0.1345, 0.0998], ["C", "4e", 0.4358, 0.5229, 0.6548], ["C", "4e", 0.4384, 0.5574, 0.3278], ["H", "4e", 0.0119, 0.7422, 0.5418], ["H", "4e", 0.0182, 0.1257, 0.6323], ["H", "4e", 0.196, 0.0098, 0.3942], ["H", "4e", 0.2419, 0.5306, 0.5934], ["H", "4e", 0.4289, 0.1943, 0.5027], ["H", "4e", 0.4285, 0.6844, 0.0629], ["H", "4e", 0.4883, 0.1471, 0.7809], ["As", "4e", 0.0492, 0.6892, 0.2398], ["O", "4e", 0.1271, 0.7219, 0.1054], ["O", "4e", 0.161, 0.1363, 0.0202], ["O", "4e", 0.4327, 0.1503, 0.4449], ["O", "4e", 0.433, 0.7045, 0.369]]}}, "measured": ["Measured at an unlisted temperature: a = 5.184 Å, b = 15.569 Å, c = 11.015 Å and β = 114.37° (Hundal et al., Acta Crystallographica C, 1996; COD 2005609). The relaxed volume is 7.5% smaller. In the measured cell, the relaxed fractional coordinates put every atom but H within 0.16 Å of its measured place, and every H within 0.42 Å. A measured place of H is often rough, above all where it was found with X-rays, which hardly see H and put it too near the atom that it is bonded to. One As atom's 2 nearest O in the measured crystal lie at a mean of 1.84 Å, and in the relaxed one the same atoms lie at a mean of 1.89 Å. Either the calculation or the measurement may be at fault, since published coordinates are often much less sure than the cell."], "notes_on_the_results": {"notes": ["DFT reaches this structure both by itself and after a learned potential has taken the relaxation's first steps. No distortion of lower symmetry was looked for, except any that an order of spins or orbitals brings, so the crystal may be unstable against one.", "Its volume ends 7% smaller than in the measured structure from which it began. The calculation leaves out thermal and zero-point expansion.", "The strongest bonds, judged by their lengths, form separate C₇H₅AsO₃ and H₂O groups, and the shortest contact between those is H–O at 1.62 Å. That joins two of one kind of part, and not parts of different kinds. Between atoms other than H it is As–O at 2.34 Å.", "The formation energy is relative to graphite, H₂ molecules, grey As and O₂ molecules.", "No moments survive from a start with parallel spins.", "The band gap is indirect, from the zone-boundary point k = (0.5, 0.5, −0.5) to Γ. The least direct gap lies at the zone-boundary point k = (0.5, 0.5, −0.5). Here k is in the reciprocal axes of the conventional cell."]}, "run_times": {"relaxation_and_ground_state": ["The learned potential PET-MAD, first guess at the structure, which DFT may not use (76 atoms): 39 s on 4 vCPUs (AMD EPYC).", "r²SCAN+rVV10 single point, 2 runs (76 atoms, spin-polarised): 16 s (20 k-points) and 28 s (12 k-points) on 16 vCPUs.", "r²SCAN+rVV10 relaxation, 4 runs (76 atoms): from 23 s (20 k-points, 2 steps) to 43 s (20 k-points, 17 steps) on 16 vCPUs, summing to 2.0 min.", "r²SCAN+rVV10 single point with band energies, 2 runs (76 atoms, 20 k-points): 16 s (bands at 10 k-points) and 43 s (bands at 46 k-points) on 16 vCPUs (Intel Xeon).", "Together these used 63 vCPU-minutes."]}}